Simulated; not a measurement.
{"formula": "CaPd2Ga", "space_group": "R-3m", "property": "Bader charges", "method": {"name": "r²SCAN, with Bader's analysis of the density", "program": "our DFT code", "known_error": "In our tests on over 100 crystals, our DFT code's and VASP's mean charges of an element differed by 0.01 e in the median, and by about 0.3 e at most, in perchlorates, where our DFT code's match a calculation with all the electrons."}, "notes": ["A Bader charge is not an oxidation state: in a salt it's usually smaller, and in an alloy it also counts how the atoms share the space.", "Our own script averages the atoms' charges, and gives any maximum of the density on a bond between two like atoms of a non-metal or metalloid to those atoms.", "Electrons between the atoms, as in an electride, count as an atom's unless the density has a maximum there."], "values": {"mean_charges_e": {"Ca": 1.41, "Pd": -0.83, "Ga": 0.25}, "mean_basin_volumes_Å3": {"Ca": 14.2, "Pd": 23.8, "Ga": 17.7}}, "structure": {"cell": {"a": 4.365, "c": 14.443}, "sites": [["Ca", "3a", 0, 0, 0], ["Pd", "6c", 0, 0, 0.2044], ["Ga", "3b", 0, 0, 0.5]], "relaxed_in": "r²SCAN", "starting_structure": "a calculated one from the Alexandria database"}, "ground_state": {"method": "r²SCAN", "program": "our DFT code", "energy_above_hull_meV_per_atom": 82, "magnetic_order": "none"}, "notes_on_the_results": {"notes": ["The remaining notes are on the crystal's structure and ground state.", "Another structure of this formula, one from Alexandria in space group P6_3/mmc, lies 29 meV per atom below the crystal."]}, "run_times": {"this_property": ["Our DFT code, r²SCAN single point with Bader charges (4 atoms, 2,700 k-points): 28 s on 4 vCPUs (Intel Xeon)."]}}